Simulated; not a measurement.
{"formula": "Sr2ZnGe2O7", "space_group": "P-42_1m", "property": "surface energy and band edges", "of": {"face": "(1 1 0)", "terminations": ["Sr, with 2 O at 0.52 Å beneath it as cut", "GeO, with 2 O at 0.70 Å beneath it as cut"]}, "method": {"name": "r²SCAN on a slab, with HSE06 for the band edges that are marked so", "program": "dft", "known_error": "In our tests on ten faces, ionisation energies were on average 0.4 eV off in HSE06 and 0.8 in r²SCAN, and up to 1.1 and 1.7 too low (MgO), and seven faces' affinities 0.3 and 0.4 eV off on average, and up to 0.9 and 1.2; the surface energy is untested."}, "notes": ["The band edges are the crystal's own, and leave out the face's states in the gap, which either side may hold.", "The cut isn't flat, but goes round some atoms.", "The cut breaks 11.4 Sr–O (2.57 to 2.87 Å), 3.3 Zn–O (1.95 Å) and 1.6 Ge–O (1.79 Å) bonds per nm², for the two new faces together.", "The slab's two sides differ, so its energy and stress are their means, and any pair of numbers is in the order of the terminations.", "The slab is bare and stoichiometric. A learned potential (PET-OMat) chose its cut and starting positions, from which r²SCAN relaxed it, with its middle held. A reconstruction may have been missed.", "The remaining notes are on the crystal's structure and ground state.", "The gap in r²SCAN is typically 20 to 30% too narrow, by our tests."], "structure": {"cell": {"a": 8.153, "c": 5.33}, "sites": [["Sr", "4e", 0.1651, 0.6651, 0.4932], ["Zn", "2a", 0, 0, 0], ["Ge", "4e", 0.3569, 0.8569, 0.0474], ["O", "2c", 0, 0.5, 0.8199], ["O", "4e", 0.3616, 0.8616, 0.7245], ["O", "8f", 0.082, 0.1787, 0.7931]], "relaxed_in": "r²SCAN", "starting_structure": "a measured one from the Crystallography Open Database", "slab": {"atoms": 72, "thickness_A": 17.3, "surface_cell": {"a": 5.33, "b": 11.53, "gamma": 90.0}}}, "values": {"mean_surface_energy_J_per_m2": 1.07, "ionisation_energy_eV": [5.65, 6.78], "electron_affinity_eV": [1.88, 3.01], "ionisation_energy_hse06_eV": [6.58, 7.6], "electron_affinity_hse06_eV": [1.55, 2.57], "filled_surface_states_above_valence_top_eV": 0.24, "empty_surface_states_below_conduction_bottom_eV": 0.37, "mean_tensile_surface_stress_averaged_over_directions_N_per_m": -0.3, "outer_atoms_move_out_from_slab_middle_A": [{"Sr": -0.37}, {"Ge": -0.19, "O": -0.07}]}, "ground_state": {"method": "r²SCAN", "program": "dft", "energy_above_hull_meV_per_atom": 0, "magnetic_order": "none"}, "run_times": {"this_property": ["The learned potential PET-OMat, first guess at the structure, which DFT may not use (24 atoms): 9 s on 4 vCPUs (AMD EPYC).", "The learned potential PET-OMat, screening and relaxations of candidate slabs, 3 runs (at most 128 atoms): from 3.0 min (1 face) to 16 min (12 faces) on 16 vCPUs (AMD EPYC), summing to 23 min.", "r²SCAN relaxation in a fixed cell, 2 runs (cell with vacuum, 7 steps): 1.7 min (72 atoms, 4 k-points) and 1.9 min (48 atoms, 8 k-points) on 4 vCPUs.", "r²SCAN single point, 4 runs: from 16 s (24 atoms, 40 k-points) to 3.5 min (72 atoms, 9 k-points, cell with vacuum) on 4 vCPUs, summing to 6.5 min.", "r²SCAN relaxation in a fixed cell, 6 runs (cell with vacuum): from 44 s (48 atoms, 8 k-points, 8 steps) to 2.4 min (144 atoms, 4 k-points, 8 steps) on 16 vCPUs (AMD EPYC), summing to 7.9 min.", "r²SCAN single point, 10 runs (cell with vacuum): from 19 s (48 atoms, 6 k-points) to 95 s (144 atoms, 6 k-points) on 16 vCPUs (AMD EPYC), summing to 7.5 min.", "r²SCAN single point, 3 runs: from 17 s (24 atoms, 36 k-points) to 37 s (48 atoms, 6 k-points, cell with vacuum) on 4 vCPUs (AMD EPYC), summing to 81 s.", "r²SCAN single point with band energies, 4 runs (cell with vacuum): from 87 s (72 atoms, 8 k-points, bands at 18 k-points) to 4.3 min (144 atoms, 6 k-points, bands at 14 k-points) on 16 vCPUs (AMD EPYC), summing to 11 min.", "r²SCAN single point with band energies, 2 runs (24 atoms, bands at 1 k-point): 14 s (16 k-points) and 16 s (36 k-points) on 4 vCPUs (AMD EPYC).", "HSE06 single point (24 atoms, 16 k-points): 33 s on 16 vCPUs (AMD EPYC).", "HSE06 single point, 4 runs (cell with vacuum): from 83 s (48 atoms, 6 k-points) to 3.6 min (96 atoms, 4 k-points) on 16 vCPUs (AMD EPYC), summing to 9.2 min.", "Together these used 17 vCPU-hours.", "These runs were for 4 cuts of its faces together."]}}